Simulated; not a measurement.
{"film": "Ir", "face": "Ir(100)", "precursor": "Ir(acac)3", "co_reactants": ["H2"], "abbreviations": {"Hacac": "acetylacetone (enol), C5H8O2", "acac": "acetylacetonate, C5H7O2"}, "about": "A calculated cycle of thermal atomic layer deposition (ALD), in growth on one face of the film itself, so it says nothing of nucleation on another material. Its values are calculated, and use a measurement only where they say so. The precursor and the process may never have been tried, and volatility wasn't calculated. * marks an adsorbed species, (g) a gas and (s) a solid. Formulas show which atoms are joined, and no multiple bonds.", "caveat": "In rev-vdW-DF2's tests of this slab with Cl, CO and an adatom, a finer k-mesh than the energies' moved an energy of adsorption by up to 0.009 eV (0.5%), a wider cell (where the site was the same) by 0.02 eV (0.9%), and more held layers by 0.06 eV (3.3%), where the percentages are of those energies' mean size. This face is as it was cut. A real clean Ir(100) takes on a denser, nearly hexagonal top layer, which many adsorbates undo, and which wasn't calculated.", "series": ["Thermal ALD on Ir(100) with H2, in which the metal's precursor changes", "Thermal ALD on Ir(100) from Ir(acac)3, in which the co-reactant changes", "Thermal ALD from Ir(acac)3 and H2, in which the film or its face changes"], "conditions": "Ir(acac)3 at 10 Pa for 2 s, then H2 at 100 Pa for 10 s, each followed by 5 s in vacuum.", "method": {"slab": "The slab was cut from the crystal at rev-vdW-DF2's lattice (a = 3.859 Å), and is 7.7 Å thick, with its lowest 60% of atoms held. In rev-vdW-DF2 its surface energy is 22% above that of the lowest face that was tried, (111).", "dft": "Plane-wave PAW DFT in our DFT code. Each adsorbed fragment and each step was calculated alone on a slab about 11 to 14 Å wide. Learned potentials proposed poses and paths, and rev-vdW-DF2 gave the structures and the adsorbates' harmonic vibrations. r²SCAN+rVV10, optB88-vdW and RPBE are single points on those. optB88-vdW is close kin to rev-vdW-DF2, so their agreement shows little. RPBE has no dispersion, and can leave a molecule unbound on those structures, which acts as a false barrier to its landing, so its kinetics means little for bulky precursors.", "network": "The steps were listed by rule: the loss of each ligand, the scissions of small fragments, chosen transfers of H and of ligands, and the ways to volatile products. A step outside that list may be faster. A metal complex or silane that any of our cycles doses is taken only in the pose in which it lands, even where a step makes it on the face. Some have a form that is lower by 0.2 to about 2 eV, so such a step can be far too slow. A larger ligand breaks down only by the one or two routes that a rough search with the learned potential PET-MAD found easiest, and takes H in one order. That choice matters: for one Ru precursor, adding other cycles' carbon fragments cut the growth 7 to 600 times, and the precursor's own deposition thousands of times.", "rates": "Harmonic transition-state theory, on the adsorbates' own modes less a saddle's lowest, with those under 50 cm⁻¹ raised to that, and ideal gases with their full entropy. There's no tunnelling, and equivalent paths count once. Diffusion and a molecule's landing in its adsorbed state are assumed to have no barrier. An atom joins or leaves a solid, with no barrier, as a bare adatom. On a flat face a lone one usually lies well above the solid, so the last ligand may leave more easily at a real step or island. A metal atom can also do so with one of the face's O, as at a kink, and in a further run with one halogen. Either can give etching, which may or may not be real. Where DFT's layers of a compound film's own elements, or of Al or Zn, gather into islands, atoms also pass straight between those and the solids, which can speed etching as well as growth, though a step's values are a lone adatom's. Other atoms first have to leave theirs.", "simulation": "Our own mean-field rate equations, with 15 sites a nm² and nothing fitted to measurements, ran from the clean face for up to 100 cycles. Residues can go on building up for thousands, so even a growth that isn't marked as still changing may later fall, or stop. By-products never return, one with a metal, Si or B but no C or H leaves no faster than its vapour pressure in that functional allows (where it isn't also a reactant, and the calculated solids and 100 Pa of O2 can make it up; RPBE's is often many powers of ten above the others', and can give false etching), and the face keeps its structure. In a cycle, residues stay on top and block the face, and a solid that their chemical potentials favour is only noted. The precursor was also run by itself, on the steps that all its cycles on this face share, and once more with its metal's carbides, nitrides, oxides and phosphides free to grow and one atomic layer of the film within reach. Any carbon of its own can also become graphite, with no barrier, in a third such run, and in no other. In those three its own O, and its N except on a nitride, are crowded as its other fragments are. No other solid has a surface of its own, so the model can miss the growth of an oxide that ends a real window. The cycles ended sooner only where they repeated exactly, or were very slow to integrate. Any others are marked as still changing if their deposit varied by over 5% plus 0.005 atoms a nm² in the last 30, unless they swing. A swing's mean can depend on the time steps. Bare foreign adatoms that are under 1e-20 a site name no solid, unless the face also holds islands of them, or bare carbon chains.", "crowding": "A fragment's binding weakens as in DFT's layers of it, or of one with the same two or more atoms other than H, and steeply beyond the densest, which a small cell can make too sharp for a large ligand. Any other, and NH3, is raised by the layer's spreading pressure times its van der Waals footprint, and if it's volatile by at most its binding. Any attraction in DFT's layers is left out, unless single atoms gather into islands. A gas with a calculated vapour pressure counts as volatile above 1e-4 Pa, a sharp switch that can itself start or stop the growth. Only this cycle's own layers lend their curves, so another cycle on this face may crowd the same fragment differently. A molecule that may lie on top of the layer takes almost no room, so one that evaporates slowly can pile up past a layer. A metal complex's saddle is raised as its reactants are, and any other by the mean of its two sides. There are no hydrogen bonds between unlike species, so NH3 and H2O are hindered too much. In 5678 of our rev-vdW-DF2 calculations of a fragment or a saddle in a layer of another, made after this rule was chosen, the mean rise was 0.52 eV, and 0.80 eV by this rule, whose mean error was 0.50 eV (77% of the rises' mean size). 40% of those layers were of O, CO, Cl or F, and 75% on pure metals. A full layer can jam, since a step's products need their whole size in it, which can give a false lack of growth. Growth can be very sensitive to those sizes: making one residue 7% smaller cut one cycle's a hundredfold, and giving fragments that differ only in H their own sizes, in place of one, moved some onsets by over 200 K, in several functionals alike. The model also assumes that H crowds only H, that bare metal atoms crowd only each other, that a co-reactant's own O, N, halogen, Si, B, Al or Zn species crowd only each other (but for O beside a halide or oxide precursor), and that all the rest crowd each other. In DFT's layers those groups do crowd each other. The assumption stands in for a real layer's defects and for reactions on top of it, so the groups' amounts can add up to more than a real face holds. One further run has a single group. Where a layer was calculated in two cells, and its lone fragment binds more strongly in the wider one than in the narrower, that gain is left out, as is any smaller repulsion."}, "checks_against_measurements": ["This model missed our pass mark against published processes (70% of each outcome right, and temperatures within 50 K, better than guessing their median and 75% in order). So did an earlier version, whose cases guided its changes. It ran at its own doses, on flat faces, and is fitted to no case, but wasn't built blind to any. Growth counted, self-limited or not, at any temperature that the paper tried, unless one foreign solid stayed favoured. The figures are rev-vdW-DF2's. Its new cases are too few for a pass. Of 6 processes that grew the metal, it grew it in 3, but all of those are just old cases with one more dose. In 6 that grew an oxide or a nitride, it grew no metal, but nothing else either. For 7 precursors, its temperatures of decomposition were a mean 219 K from the published ones (42% of the absolute temperature; +162 K with its sign), or 120 K (23%; +40 K) if their carbon can become graphite, against 85 K for guessing their median. Many of the published ones are only upper bounds, and one is disputed. On the old cases, which are no test of the changes, it grew the metal in 19 of the 24 that did (RPBE in 4, and rev-vdW-DF2 in 2 if every adsorbate crowds every other), and wrongly in 3 of the 11 that didn't. It was off by 78 K (16%; +58 K) in 18 lowest reported temperatures of growth, against 47 K for guessing, and by 267 K (50%; +255 K) in 8 of decomposition, or 126 K (24%; +37 K) with graphite, against 86 K. Temperatures outside 50 to 650 °C count as those ends, and without graphite 9 of the 15 precursors didn't decompose below 650 °C. Most of the processes that grew the metal burn the ligands of Ru, Rh or Ir, and none confirms the model's growth from a chloride, or of a silicide or an aluminide.", "The model also missed our pass mark on published processes for Co, Cu, Ni, Pt, W and four nitrides, with no silicide or aluminide among them. They were listed beforehand, but the model was then changed after runs on closely related cycles, and a few weren't calculated. In rev-vdW-DF2 it grew the metal in 13 of 15 that did (7 if every adsorbate crowds every other, and 4 in RPBE), though two of those were only a Cu precursor's own decomposition. The count stayed at 13 until more of nitrogen's steps were added, which made it 14, but that came after these results had been seen, so the gain is no test. It grew the metal in just 2 of 12 more that had been set aside as poorer tests. It grew a conducting nitride in 2 of 10 that did, and only from 450 °C. Of 28 that gave an oxide, another nitride or nothing, it wrongly grew the conductor in 11 (4 with that crowding), and nothing in 14. With O₂ or O₃ as the only co-reactant, all 12 processes of Co, Cu, Ni and W really gave oxides, but it gave the metal in 7. It was off by a mean 122 K (23% of the absolute temperature; +89 K with its sign) in 11 lowest reported temperatures of growth, most of all on the nitrides, against 79 K for guessing their median. In 11 temperatures of decomposition, many only bounds and none on Cu or Ni, it was off by 264 K (51%; +264 K), or 135 K (26%; +84 K) with graphite, against 66 K. Those figures count as 650 °C the 2 that didn't grow below that, and the 7 that didn't decompose (1 with graphite).", "Against the tabulated enthalpies of 26 whole reactions of 12 precursors (halides, carbonyls and RuO₄), for each molecule of precursor, the mean absolute error was 1.57 eV (47% of the mean size) in rev-vdW-DF2, 1.59 (47%) in r²SCAN+rVV10, 1.94 (57%) in optB88-vdW and 1.76 (52%) in RPBE. Every one was too far uphill in every method, so the methods' spread doesn't show this error. VASP repeated three of them in all but RPBE, and was a further 0.05 to 0.36 eV uphill (2% to 13% of the error). In rev-vdW-DF2, 93 differences between them of over 0.3 eV (5.1 on average) were 15% off, and 95% had the right sign. So rev-vdW-DF2 missed our pass mark (0.5 eV and 15%). For 3 that burn two precursors' ligands, the mean absolute error was 5.53 eV (8.9% of the mean size) in rev-vdW-DF2, 4.46 (7.1%) in r²SCAN+rVV10, 5.67 (9.1%) in optB88-vdW and 4.88 (7.8%) in RPBE. So rev-vdW-DF2 missed our pass mark (the same).", "Against 15 barriers of small molecules on Ru, Rh, Ir and NiAl, derived from measurements (three are those of functionals that match molecular beams, one of them RPBE), the mean absolute error was 0.41 eV (46% of the mean size) in rev-vdW-DF2, 0.50 (55%) in r²SCAN+rVV10, 0.35 (39%) in optB88-vdW and 0.16 (18%) in RPBE. On average rev-vdW-DF2 put the 7 from the gas 0.56 eV (77%) too low, the 5 splittings on the surface 0.29 eV (31%) too low and the 3 recombinations 0.28 eV (22%) too high. In rev-vdW-DF2, 29 differences between them of over 0.2 eV (0.87 on average) were 58% off, and 86% had the right sign. So rev-vdW-DF2 missed our pass mark (0.2 eV and 25%, with differences under 50% off and 85% right in sign). RPBE met it. Trends between faces are barely tested. No measured case had a halogen, a precursor or a large ligand, or was on Mo or a silicide.", "Against 9 binding energies of H, O and small molecules on Ru, Rh and Ir, derived from measurements, the mean absolute error was 0.33 eV (29% of the mean size) in rev-vdW-DF2, 0.49 (43%) in r²SCAN+rVV10, 0.33 (29%) in optB88-vdW and 0.29 (25%) in RPBE. In rev-vdW-DF2, all of them were too strong. RPBE's error is mostly that of NH₃ and two alkanes, which it binds too weakly or not at all. In rev-vdW-DF2, 7 differences between them of over 0.2 eV (0.61 on average) were 25% off, and 100% had the right sign. So rev-vdW-DF2 missed our pass mark (0.2 eV and 25%, with differences under 50% off and 85% right in sign). Trends between faces are barely tested. No measured case had a halogen, a precursor or a large ligand, or was on Mo or a compound."], "this_network": {"fragments": 65, "steps": {"with a saddle": 86, "with no saddle on their lowest proposed path": 3, "with an estimated top": 2, "dropped, since a fragment of theirs falls apart by itself": 1, "left out for want of a value": 1}, "layers": 11, "left_out": ["C2H5* → CH3* + CH2*"]}, "how_steps_are_given": "Each functional's list is the reaction energy and the barrier (electronic, in eV), and log10 of the rate constant per second at 200, 300 and 400 °C. All are for the bare face, and count from reactants that lie apart, so crowding changes them. A rate is the constant times each reactant's coverage, and a landing's is for one site at its dose's pressure. The bonds and the prefactor are rev-vdW-DF2's, and the prefactor goes with the electronic barrier at 300 °C. The lists of fastest steps rank only scissions, chosen transfers and desorption, and not additions or most other reverse steps, which may be faster.", "cycle": {"simulation": "rev-vdW-DF2's at 350 °C", "outcome": "self-limited growth", "its last cycle's balance for each Ir atom, to two figures, without traces but with side reactions, which an endless supply of gas can make huge": "Ir(acac)3(g) + 12 H2(g) → Ir(s) + 0.45 CO2(g) + 4 CO(g) + 11 CH4(g) + 1.1 H2O(g)", "route": "One closed route along that cycle's net flows, for one unit of Ir. Others run beside it, so its net reaction needn't be the balance.", "net": {"reaction": "Ir(acac)3(g) + 15/2 H2(g) → Ir(s) + 6 CO(g) + 9 CH4(g)", "electronic energy, and free energy at 200, 300 and 400 °C with each gas at 1 bar, in eV": {"rev-vdW-DF2": [-0.77, -5.93, -7.07, -8.17], "r²SCAN+rVV10": [-0.9, -6.06, -7.2, -8.3], "optB88-vdW": [-0.89, -6.05, -7.19, -8.29], "RPBE": [-3.91, -9.07, -10.21, -11.31]}, "agreement": "The functionals agree on the sign at 300 °C, where they differ by up to 3.14 eV, or 40% of its mean size.", "by_other_methods": {"about": "Enthalpy at 298 K, partly from measurement. The gases and the solid's free atoms are in each method, in Gaussians, with rev-vdW-DF2's vibrations. The atoms condense by their elements' measured enthalpies of sublimation (CRC Handbook, 2000), and a compound forms from its elements in rev-vdW-DF2. It has no spin–orbit coupling, whose lowering of a heavy atom would put deposition further downhill. No rate or simulation uses it. Against the tabulated enthalpies of 12 reductions of gaseous halides and oxides by H₂, the mean absolute error was 0.46 eV (20% of the mean size) in ωB97M-V, 0.55 (23%) in ωB97M(2) and 0.35 (15%) in CCSD(T). So ωB97M-V missed our pass mark (0.5 eV and 15%). On the 26 reactions by which the slabs' methods were checked, the mean absolute error was 0.72 eV (21% of the mean size) in ωB97M-V, 0.85 (25%) in ωB97M(2) and 0.32 (9.4%) in CCSD(T). On the 3 that burn ligands, the mean absolute error was 1.68 eV (2.7% of the mean size) in ωB97M-V, 1.68 (2.7%) in ωB97M(2) and 0.32 (2.1%) in CCSD(T) (on the 1 that gave a value). No scored case had Rh or Ir.", "enthalpy_at_25_°C_eV": {"ωB97M-V": -2.85, "ωB97M(2)": -2.47}}}, "doses": [{"dose": "Ir(acac)3", "sum": "Ir(acac)3(g) → Ir(s) + 6 CO(g) + 21/2 H2(g) + 9 C*", "steps": [{"step": "Ir(acac)3(g) → Ir(acac)3*", "rev-vdW-DF2": [-3.12, 0.0, 3.6, 3.5, 3.5], "r²SCAN+rVV10": [-3.92, 0.0, 3.6, 3.5, 3.5], "optB88-vdW": [-3.13, 0.0, 3.6, 3.5, 3.5], "RPBE": [0.43, 0.43, -10.4, -9.6, -9.0]}, {"step": "Ir(acac)3* → Ir(CH3C(O)CHC(CH2)O)(acac)2* + H*", "rev-vdW-DF2": [-2.02, 0.67, 7.1, 8.1, 8.8], "r²SCAN+rVV10": [-2.46, 0.62, 7.6, 8.5, 9.2], "optB88-vdW": [-1.78, 0.75, 6.2, 7.4, 8.2], "RPBE": [-0.5, 0.72, 6.5, 7.7, 8.5], "bonds_at_the_saddle": "C–H 1.31 Å", "log10_prefactor": 14.0}, {"step": "Ir(CH3C(O)CHC(CH2)O)(acac)2* → Ir(acac)2* + CH3C(O)CHC(CH2)O*", "rev-vdW-DF2": [-0.87, 1.13, 4.4, 6.4, 7.7], "r²SCAN+rVV10": [-0.88, 1.3, 2.6, 4.9, 6.4], "optB88-vdW": [-0.75, 1.12, 4.5, 6.4, 7.7], "RPBE": [-1.02, 0.52, 10.9, 11.7, 12.2], "bonds_at_the_saddle": "Ir–O 2.79 Å", "log10_prefactor": 16.3}, {"step": "Ir(acac)2* → Ir(acac)* + acac*", "rev-vdW-DF2": [-0.37, 0.77, 4.5, 6.0, 7.0], "r²SCAN+rVV10": [-0.44, 0.76, 4.7, 6.1, 7.1], "optB88-vdW": [-0.29, 0.76, 4.7, 6.1, 7.1], "RPBE": [-0.34, 0.78, 4.5, 6.0, 7.0], "bonds_at_the_saddle": "Ir–O 2.44 Å", "log10_prefactor": 12.8}, {"step": "Ir(acac)* → Ir(CH3C(O)CHC(CH2)O)* + H*", "rev-vdW-DF2": [-0.5, 0.59, 7.9, 8.8, 9.4], "r²SCAN+rVV10": [-0.65, 8.1, 9.0, 9.5], "optB88-vdW": [-0.48, 0.68, 7.0, 8.0, 8.7], "RPBE": [-0.4, 0.7, 6.7, 7.8, 8.6], "bonds_at_the_saddle": "C–H 1.44 Å", "log10_prefactor": 14.0}, {"step": "Ir(CH3C(O)CHC(CH2)O)* → Ir* + CH3C(O)CHC(CH2)O*", "rev-vdW-DF2": [0.03, 0.71, 5.3, 6.6, 7.5], "r²SCAN+rVV10": [0.0, 0.73, 5.0, 6.3, 7.3], "optB88-vdW": [0.08, 0.69, 5.4, 6.7, 7.6], "RPBE": [0.24, 0.73, 5.0, 6.3, 7.3], "bonds_at_the_saddle": "Ir–O 3.24 Å", "log10_prefactor": 12.8}, {"step": "CH3C(O)CHC(CH2)O* → CH2C(O)CHC(CH2)O* + H*", "times": "2", "rev-vdW-DF2": [-0.48, 0.58, 8.0, 8.9, 9.6], "r²SCAN+rVV10": [-0.62, 0.52, 8.6, 9.4, 10.0], "optB88-vdW": [-0.43, 0.65, 7.3, 8.4, 9.1], "RPBE": [-0.36, 0.66, 7.2, 8.2, 9.0], "bonds_at_the_saddle": "C–H 1.30 Å", "log10_prefactor": 14.1}, {"step": "CH2C(O)CHC(CH2)O* → CH2C(O)CHC(CH)O* + H*", "times": "2", "rev-vdW-DF2": [-0.07, 0.61, 7.9, 8.8, 9.5], "r²SCAN+rVV10": [-0.11, 0.63, 7.7, 8.7, 9.4], "optB88-vdW": [0.02, 0.7, 6.9, 8.0, 8.8], "RPBE": [-0.08, 0.6, 8.0, 8.9, 9.5], "bonds_at_the_saddle": "C–H 1.48 Å", "log10_prefactor": 14.2}, {"step": "acac* → CH3C(CH)O* + CH3CO*", "rev-vdW-DF2": [-0.74, 0.41, 9.0, 9.8, 10.3], "r²SCAN+rVV10": [-0.91, 0.4, 9.1, 9.8, 10.4], "optB88-vdW": [-0.71, 0.41, 9.0, 9.7, 10.3], "RPBE": [-0.7, 0.35, 9.7, 10.3, 10.8], "bonds_at_the_saddle": "C–C 1.95 Å", "log10_prefactor": 13.4}, {"step": "CH2C(O)CHC(CH)O* → CHC(O)CHC(CH)O* + H*", "times": "2", "rev-vdW-DF2": [-0.12, 0.56, 8.4, 9.2, 9.8], "r²SCAN+rVV10": [-0.15, 0.59, 8.1, 9.0, 9.6], "optB88-vdW": [-0.04, 0.66, 7.4, 8.4, 9.1], "RPBE": [-0.14, 0.55, 8.6, 9.4, 9.9], "bonds_at_the_saddle": "C–H 1.48 Å", "log10_prefactor": 14.2}, {"step": "CHC(O)CHC(CH)O* → CHC(O)CC(CH)O* + H*", "times": "2", "note": "Its lowest proposed path had no saddle. Any further barrier is the height of a pose on that path over the lowest one.", "rev-vdW-DF2": [-0.39, 9.4, 10.3, 10.9], "r²SCAN+rVV10": [-0.35, 0.65, 8.4, 9.5, 10.3], "optB88-vdW": [-0.41, 0.55, 9.5, 10.4, 11.0], "RPBE": [-0.75, 0.19, 13.0, 13.1, 13.1], "log10_prefactor": 15.2}, {"step": "CHC(O)CC(CH)O* → CHC(O)CCO* + CH*", "times": "2", "rev-vdW-DF2": [-0.16, 0.84, 5.0, 6.5, 7.6], "r²SCAN+rVV10": [-0.24, 0.83, 5.1, 6.6, 7.6], "optB88-vdW": [-0.07, 0.82, 5.2, 6.7, 7.7], "RPBE": [-0.16, 0.84, 4.9, 6.5, 7.5], "bonds_at_the_saddle": "C–C 2.19 Å", "log10_prefactor": 13.9}, {"step": "CHC(O)CCO* → CHC(C)O* + CO*", "times": "2", "rev-vdW-DF2": [-0.79, 0.41, 9.1, 9.9, 10.4], "r²SCAN+rVV10": [-0.94, 0.37, 9.5, 10.2, 10.7], "optB88-vdW": [-0.84, 0.41, 9.2, 9.9, 10.4], "RPBE": [-0.95, 0.41, 9.1, 9.8, 10.4], "bonds_at_the_saddle": "C–C 1.88 Å", "log10_prefactor": 13.5}, {"step": "CH3C(CH)O* → CH3CCH* + O*", "rev-vdW-DF2": [-0.37, 0.93, 3.8, 5.5, 6.6], "r²SCAN+rVV10": [-0.31, 1.01, 2.9, 4.7, 6.0], "optB88-vdW": [-0.35, 0.95, 3.6, 5.3, 6.4], "RPBE": [-0.37, 0.98, 3.3, 5.0, 6.2], "bonds_at_the_saddle": "C–O 1.92 Å", "log10_prefactor": 13.6}, {"step": "CHC(C)O* → CCO* + CH*", "times": "2", "rev-vdW-DF2": [-1.02, 0.78, 5.9, 7.3, 8.3], "r²SCAN+rVV10": [-1.13, 0.82, 5.5, 7.0, 8.0], "optB88-vdW": [-0.9, 0.75, 6.2, 7.6, 8.5], "RPBE": [-0.99, 0.79, 5.8, 7.2, 8.2], "bonds_at_the_saddle": "C–C 2.17 Å", "log10_prefactor": 14.2}, {"step": "CH3CCH* → CH2CCH* + H*", "rev-vdW-DF2": [-0.16, 0.63, 7.1, 8.1, 8.8], "r²SCAN+rVV10": [-0.28, 7.8, 8.7, 9.3], "optB88-vdW": [-0.09, 0.72, 6.2, 7.4, 8.2], "RPBE": [0.02, 0.78, 5.5, 6.8, 7.7], "bonds_at_the_saddle": "C–H 1.45 Å", "log10_prefactor": 13.7}, {"step": "CH2CCH* → CHCCH* + H*", "rev-vdW-DF2": [0.34, 1.22, 1.9, 3.9, 5.3], "r²SCAN+rVV10": [0.24, 1.21, 2.0, 4.0, 5.4], "optB88-vdW": [0.42, 1.32, 0.8, 3.0, 4.5], "RPBE": [0.43, 1.31, 1.0, 3.1, 4.7], "bonds_at_the_saddle": "C–H 1.34 Å", "log10_prefactor": 14.6}, {"step": "CH3CO* → CH3C* + O*", "rev-vdW-DF2": [-0.1, 0.56, 7.4, 8.4, 9.1], "r²SCAN+rVV10": [-0.14, 0.6, 7.0, 8.0, 8.8], "optB88-vdW": [-0.07, 0.53, 7.7, 8.7, 9.4], "RPBE": [-0.12, 0.56, 7.5, 8.5, 9.2], "bonds_at_the_saddle": "C–O 1.99 Å", "log10_prefactor": 13.3}, {"step": "CHCCH* → CHC* + CH*", "rev-vdW-DF2": [-0.79, 0.97, 3.1, 4.8, 6.1], "r²SCAN+rVV10": [-0.91, 1.0, 2.8, 4.5, 5.8], "optB88-vdW": [-0.72, 1.04, 2.4, 4.2, 5.5], "RPBE": [-0.77, 1.0, 2.7, 4.5, 5.8], "bonds_at_the_saddle": "C–C 1.75 Å", "log10_prefactor": 13.3}, {"step": "CCO* → CO* + C*", "times": "2", "rev-vdW-DF2": [-0.96, 0.61, 6.7, 7.8, 8.5], "r²SCAN+rVV10": [-1.12, 0.61, 6.7, 7.8, 8.5], "optB88-vdW": [-0.95, 0.65, 6.3, 7.4, 8.2], "RPBE": [-1.0, 0.6, 6.8, 7.8, 8.5], "bonds_at_the_saddle": "C–C 1.79 Å", "log10_prefactor": 13.1}, {"step": "CH3C* → CH2C* + H*", "rev-vdW-DF2": [0.09, 0.8, 4.9, 6.2, 7.1], "r²SCAN+rVV10": [0.0, 0.78, 5.2, 6.5, 7.3], "optB88-vdW": [0.16, 0.87, 4.2, 5.6, 6.7], "RPBE": [0.24, 0.92, 3.7, 5.2, 6.2], "bonds_at_the_saddle": "C–H 1.53 Å", "log10_prefactor": 13.3}, {"step": "CH2C* → CHC* + H*", "rev-vdW-DF2": [-0.34, 0.41, 9.7, 10.2, 10.6], "r²SCAN+rVV10": [-0.43, 0.37, 10.1, 10.6, 10.9], "optB88-vdW": [-0.3, 0.44, 9.3, 9.9, 10.4], "RPBE": [-0.23, 0.5, 8.7, 9.5, 10.0], "bonds_at_the_saddle": "C–H 1.44 Å", "log10_prefactor": 13.8}, {"step": "CHC* → CH* + C*", "times": "2", "rev-vdW-DF2": [-0.58, 1.35, -0.8, 1.6, 3.3], "r²SCAN+rVV10": [-0.71, 1.35, -0.9, 1.6, 3.3], "optB88-vdW": [-0.47, 1.4, -1.4, 1.1, 2.9], "RPBE": [-0.56, 1.35, -0.8, 1.6, 3.3], "bonds_at_the_saddle": "C–C 1.95 Å", "log10_prefactor": 13.5}, {"step": "CH* → C* + H*", "times": "5", "rev-vdW-DF2": [0.09, 1.03, 3.5, 5.2, 6.5], "r²SCAN+rVV10": [0.01, 1.06, 3.3, 5.0, 6.3], "optB88-vdW": [0.13, 1.09, 2.9, 4.8, 6.1], "RPBE": [0.14, 1.08, 3.0, 4.8, 6.1], "bonds_at_the_saddle": "C–H 1.46 Å", "log10_prefactor": 14.3}, {"step": "CH* + O* → HCO*", "times": "2", "rev-vdW-DF2": [0.26, 0.91, 2.9, 4.6, 5.8], "r²SCAN+rVV10": [0.32, 1.0, 1.9, 3.8, 5.1], "optB88-vdW": [0.23, 0.84, 3.7, 5.2, 6.3], "RPBE": [0.28, 0.93, 2.7, 4.4, 5.7], "bonds_at_the_saddle": "C–O 1.99 Å", "log10_prefactor": 12.6}, {"step": "HCO* → CO* + H*", "times": "2", "rev-vdW-DF2": [-0.87, 0.71, 7.1, 8.4, 9.3], "r²SCAN+rVV10": [-0.95, 0.84, 5.7, 7.2, 8.3], "optB88-vdW": [-0.91, 0.65, 7.7, 8.9, 9.7], "RPBE": [-1.19, 0.41, 10.3, 11.0, 11.5], "bonds_at_the_saddle": "C–H 1.17 Å", "log10_prefactor": 14.6}, {"step": "CO* → CO(g)", "times": "6", "rev-vdW-DF2": [2.24, 2.24, -7.5, -3.5, -0.7], "r²SCAN+rVV10": [2.48, 2.48, -10.0, -5.6, -2.5], "optB88-vdW": [2.2, 2.2, -7.1, -3.2, -0.4], "RPBE": [1.87, 1.87, -3.6, -0.3, 2.0], "log10_prefactor": 16.2}, {"step": "2 H* → H2*, with no saddle by assumption", "times": "21/2", "note": "Many starts of H2* fell apart as they relaxed on the learned potential PET-MAD, so the simulation lets it split and rejoin with no saddle, beside any path that has one. DFT didn't test that.", "reaction_energy_eV": {"rev-vdW-DF2": 1.24, "r²SCAN+rVV10": 1.51, "optB88-vdW": 1.13, "RPBE": 1.04}}, {"step": "H2* → H2(g)", "times": "21/2", "rev-vdW-DF2": [0.05, 0.05, 11.7, 11.6, 11.6], "r²SCAN+rVV10": [0.07, 0.07, 11.5, 11.5, 11.4], "optB88-vdW": [0.06, 0.06, 11.5, 11.5, 11.5], "RPBE": [-0.03, 0.0, 12.6, 12.3, 12.2], "log10_prefactor": 12.1}, {"step": "Ir* → Ir(s)", "reaction_energy_eV": {"rev-vdW-DF2": -0.85, "r²SCAN+rVV10": -0.91, "optB88-vdW": -0.74, "RPBE": -0.7}}]}, {"dose": "H2", "sum": "18 H2(g) + 9 C* → 9 CH4(g)", "steps": [{"step": "H2(g) → H2*", "times": "18", "rev-vdW-DF2": [-0.05, 0.0, 5.8, 5.7, 5.7], "r²SCAN+rVV10": [-0.07, 0.0, 5.8, 5.7, 5.7], "optB88-vdW": [-0.06, 0.0, 5.8, 5.7, 5.7], "RPBE": [0.03, 0.03, 5.8, 5.7, 5.7]}, {"step": "H2* → 2 H*, with no saddle by assumption", "times": "18", "note": "Many starts of H2* fell apart as they relaxed on the learned potential PET-MAD, so the simulation lets it split and rejoin with no saddle, beside any path that has one. DFT didn't test that.", "reaction_energy_eV": {"rev-vdW-DF2": -1.24, "r²SCAN+rVV10": -1.51, "optB88-vdW": -1.13, "RPBE": -1.04}}, {"step": "C* + H* → CH*", "times": "9", "rev-vdW-DF2": [-0.09, 0.95, 3.2, 4.9, 6.2], "r²SCAN+rVV10": [-0.01, 1.04, 2.1, 4.1, 5.5], "optB88-vdW": [-0.13, 0.96, 3.1, 4.9, 6.1], "RPBE": [-0.14, 0.94, 3.3, 5.0, 6.2], "bonds_at_the_saddle": "C–H 1.46 Å", "log10_prefactor": 13.3}, {"step": "CH* + H* → CH2*", "times": "9", "rev-vdW-DF2": [0.81, 1.09, 1.9, 3.9, 5.3], "r²SCAN+rVV10": [0.95, 1.15, 1.2, 3.3, 4.8], "optB88-vdW": [0.68, 1.08, 1.9, 3.9, 5.3], "RPBE": [0.71, 1.07, 2.0, 4.0, 5.4], "bonds_at_the_saddle": "C–H 1.45 Å", "log10_prefactor": 13.4}, {"step": "CH2* + H* → CH3*", "times": "9", "rev-vdW-DF2": [0.41, 0.53, 7.2, 8.3, 9.0], "r²SCAN+rVV10": [0.46, 0.58, 6.7, 7.9, 8.7], "optB88-vdW": [0.39, 0.54, 7.2, 8.2, 9.0], "RPBE": [0.36, 0.51, 7.5, 8.5, 9.2], "bonds_at_the_saddle": "C–H 1.55 Å", "log10_prefactor": 12.9}, {"step": "CH3* + H* → CH4*", "times": "9", "rev-vdW-DF2": [0.41, 0.77, 5.6, 7.1, 8.2], "r²SCAN+rVV10": [0.62, 0.89, 4.2, 6.0, 7.3], "optB88-vdW": [0.26, 0.72, 6.0, 7.5, 8.5], "RPBE": [-0.02, 0.63, 7.0, 8.3, 9.3], "bonds_at_the_saddle": "C–H 1.43 Å", "log10_prefactor": 13.8}, {"step": "CH4* → CH4(g)", "times": "9", "rev-vdW-DF2": [0.14, 0.14, 11.2, 11.3, 11.3], "r²SCAN+rVV10": [0.2, 0.2, 10.6, 10.8, 10.9], "optB88-vdW": [0.18, 0.18, 10.8, 11.0, 11.1], "RPBE": [-0.11, 0.0, 13.0, 13.1, 13.1], "log10_prefactor": 12.6}]}]}, "competing_reactions": {"fastest_steps_of_each_reactant_and_ligand": {"Ir(acac)3*": [{"step": "Ir(acac)3* → Ir(CH3C(O)CHC(CH2)O)(acac)2* + H*", "values": "as above"}, {"step": "Ir(acac)3* → Ir(acac)2* + acac*", "note": "Its top is the highest of several saddles.", "rev-vdW-DF2": [-2.32, -4.4, -1.4, 0.7], "r²SCAN+rVV10": [-2.56, 1.71, -5.0, -1.9, 0.3], "optB88-vdW": [-2.05, 1.65, -4.3, -1.3, 0.8], "RPBE": [-1.36, 1.84, -6.3, -3.0, -0.6], "bonds_at_the_saddle": "Ir–O 2.07 Å", "log10_prefactor": 13.1}, {"step": "Ir(acac)3* → Ir(acac)3(g)", "rev-vdW-DF2": [3.12, 3.12, -10.8, -5.0, -1.0], "r²SCAN+rVV10": [3.92, 3.92, -19.4, -12.1, -7.0], "optB88-vdW": [3.13, 3.13, -11.0, -5.2, -1.1], "RPBE": [-0.43, 0.0, 13.0, 13.1, 13.1], "log10_prefactor": 22.4}], "H2*": [{"step": "H2* → 2 H*, with no saddle by assumption", "values": "as above"}, {"step": "H2* → H2(g)", "values": "as above"}], "acac*": [{"step": "acac* → CH3C(CH)O* + CH3CO*", "values": "as above"}, {"step": "acac* → CH3C(O)CHC(CH2)O* + H*", "rev-vdW-DF2": [-0.56, 0.52, 7.8, 8.6, 9.1], "r²SCAN+rVV10": [-0.78, 0.38, 9.3, 9.8, 10.2], "optB88-vdW": [-0.48, 0.62, 6.8, 7.7, 8.4], "RPBE": [-0.16, 0.88, 4.0, 5.4, 6.4], "bonds_at_the_saddle": "C–H 1.34 Å", "log10_prefactor": 13.1}]}, "the_precursor_alone": {"about": "One dose and purge of the precursor on the clean face at 400 °C, in rev-vdW-DF2's simulation.", "gases_given_off_less_taken_up_per_nm2": {"H2(g)": 5.7, "CO(g)": 2.4, "H2O(g)": 0.9, "Ir(acac)3(g)": -0.62, "CO2(g)": 0.23}, "left_on_each_nm2": {"C*": 6.7}, "one_of_its_routes": "Ir(acac)3(g) → Ir(s) + 4 CO(g) + 17/2 H2(g) + 2 H2O(g) + 11 C*", "steps": [{"step": "Ir(acac)3(g) → Ir(acac)3*", "values": "as above"}, {"step": "Ir(acac)3* → Ir(CH3C(O)CHC(CH2)O)(acac)2* + H*", "values": "as above"}, {"step": "Ir(CH3C(O)CHC(CH2)O)(acac)2* → Ir(acac)2* + CH3C(O)CHC(CH2)O*", "values": "as above"}, {"step": "Ir(acac)2* → Ir(acac)* + acac*", "values": "as above"}, {"step": "Ir(acac)* → Ir(CH3C(O)CHC(CH2)O)* + H*", "values": "as above"}, {"step": "Ir(CH3C(O)CHC(CH2)O)* → Ir* + CH3C(O)CHC(CH2)O*", "values": "as above"}, {"step": "CH3C(O)CHC(CH2)O* → CH2C(O)CHC(CH2)O* + H*", "times": "2", "values": "as above"}, {"step": "CH2C(O)CHC(CH2)O* → CH2C(O)CHC(CH)O* + H*", "times": "2", "values": "as above"}, {"step": "acac* → CH3C(CH)O* + CH3CO*", "values": "as above"}, {"step": "CH2C(O)CHC(CH)O* → CHC(O)CHC(CH)O* + H*", "times": "2", "values": "as above"}, {"step": "CHC(O)CHC(CH)O* → CHC(O)CC(CH)O* + H*", "times": "2", "values": "as above"}, {"step": "CHC(O)CC(CH)O* → CHC(O)CCO* + CH*", "times": "2", "values": "as above"}, {"step": "CHC(O)CCO* → CHC(C)O* + CO*", "times": "2", "values": "as above"}, {"step": "CH3C(CH)O* → CH3CCH* + O*", "values": "as above"}, {"step": "CHC(C)O* → CCO* + CH*", "times": "2", "values": "as above"}, {"step": "CH3CCH* → CH2CCH* + H*", "values": "as above"}, {"step": "CH2CCH* → CHCCH* + H*", "values": "as above"}, {"step": "CH3CO* → CH3C* + O*", "values": "as above"}, {"step": "CHCCH* → CHC* + CH*", "values": "as above"}, {"step": "CCO* → CO* + C*", "times": "2", "values": "as above"}, {"step": "CH3C* → CH2C* + H*", "values": "as above"}, {"step": "CH2C* → CHC* + H*", "values": "as above"}, {"step": "CHC* → CH* + C*", "times": "2", "values": "as above"}, {"step": "CO* → CO(g)", "times": "4", "values": "as above"}, {"step": "CH* → C* + H*", "times": "7", "values": "as above"}, {"step": "2 H* → H2*, with no saddle by assumption", "times": "17/2", "values": "as above"}, {"step": "H2* → H2(g)", "times": "17/2", "values": "as above"}, {"step": "Ir* → Ir(s)", "values": "as above"}, {"step": "H* + O* → OH*", "times": "4", "rev-vdW-DF2": [-0.02, 0.82, 5.0, 6.5, 7.5], "r²SCAN+rVV10": [-0.02, 0.93, 3.8, 5.5, 6.7], "optB88-vdW": [-0.04, 0.86, 4.6, 6.1, 7.2], "RPBE": [-0.07, 0.84, 4.8, 6.2, 7.3], "bonds_at_the_saddle": "O–H 1.40 Å", "log10_prefactor": 13.6}, {"step": "2 OH* → H2O* + O*", "times": "2", "rev-vdW-DF2": [0.47, 0.47, 9.8, 10.8, 11.4], "r²SCAN+rVV10": [0.59, 0.59, 8.5, 9.7, 10.6], "optB88-vdW": [0.47, 0.47, 9.8, 10.8, 11.3], "RPBE": [0.35, 0.35, 10.9, 11.2, 11.5], "bonds_at_the_saddle": "O–H 1.22 Å, H–O 1.22 Å", "log10_prefactor": 14.9}, {"step": "H2O* → H2O(g)", "times": "2", "rev-vdW-DF2": [0.56, 0.56, 9.5, 10.3, 10.9], "r²SCAN+rVV10": [0.72, 0.72, 7.8, 9.0, 9.7], "optB88-vdW": [0.56, 0.56, 9.5, 10.3, 10.9], "RPBE": [0.14, 0.14, 13.0, 13.1, 13.1], "log10_prefactor": 15.3}]}, "by_thermodynamics": {"about": "Each reactant's most favourable overall reaction by itself or with the film, whatever its rate, among the calculated solids and this network's gases, by rev-vdW-DF2's free energy at 300 °C.", "Ir(acac)3": {"reaction": "Ir(acac)3(g) → Ir(s) + 27/4 C(s) + 3 CO2(g) + 21/4 CH4(g)", "electronic energy, and free energy at 200, 300 and 400 °C with each gas at 1 bar, in eV": {"rev-vdW-DF2": [-4.68, -9.81, -10.78, -11.72], "r²SCAN+rVV10": [-4.52, -9.65, -10.61, -11.55], "optB88-vdW": [-4.56, -9.69, -10.65, -11.59], "RPBE": [-5.51, -10.64, -11.61, -12.55]}, "agreement": "The functionals agree on the sign at 300 °C, where they differ by up to 1.00 eV, or 9% of its mean size."}, "H2": "none"}, "decomposition_in_the_gas": {"method": "Single points in Gaussian bases in our DFT code, on PBE0-D3(BJ) structures, for the single steps that a search with the learned potential OrbMol-v2 found likeliest. Saddles have transition-state theory's rates, and bonds that break without one a ceiling, from rejoining at every collision. The rates are for 10 Pa of the vapour in 100 Pa of N2, and are forward ones alone, so less is lost where the products rejoin. Surfaces, chains and routes of several steps aren't counted, and can be far faster. Against 5 measured rates of silanes' and aluminium alkyls' eliminations at high pressure, the rates were off by a mean factor of 18.1 in ωB97M-V, 19.8 in PBE0-D3(BJ) and 86.0 in r²SCAN-D4. As free-energy barriers, in ωB97M-V, 8 differences between them of over 0.2 eV (0.68 on average) were 29% off, and 100% had the right sign. So ωB97M-V missed our pass mark (tenfold, with differences under 50% off and 85% right in sign). No transition metal's rate was checked, nor the slowing at low pressure. These rates aren't in the simulation.", "Ir(acac)3": {"fastest_at_400_°C": "Ir(acac)3 → Ir(acac)2 + acac", "log10 of a ceiling on the calculated channels' forward rate per second at 200, 300 and 400 °C": {"ωB97M-V": [-12.3, -6.2, -2.0], "PBE0-D3(BJ)": [-11.5, -5.6, -1.4], "r²SCAN-D4": [-12.6, -6.5, -2.2], "ωB97M(2)": [-14.3, -7.9, -3.4]}}, "H2": {"fastest_at_400_°C": "H2 → 2 H", "log10 of a ceiling on the calculated channels' forward rate per second at 200, 300 and 400 °C": {"ωB97M-V": [-39.8, -31.6, -25.8], "PBE0-D3(BJ)": [-38.0, -30.1, -24.5], "r²SCAN-D4": [-39.4, -31.3, -25.6], "ωB97M(2)": [-39.8, -31.6, -25.8], "CCSD(T)": [-40.2, -31.9, -26.1]}}}}, "simulated_growth": {"about": "Simulated every 25 °C. Growth is the metal's atoms a nm² in the last cycle, and counts from 0.15. It's unlimited, as in chemical vapour deposition, if it's over 30 or if a dose of the precursor by itself still deposits over a quarter as much after 200 to 1,900 s of it, on the shared steps, which lack any traps or routes that this cycle's add. That deposit may then still be changing, by tenfold or more. What one reactant deposits otherwise is named at about that share, and etching is a net loss of the metal. Such rates assume an endless supply of gas. Self-limited growth needn't be saturated, since the cycle may clear the residues that stop a reactant by itself. A window is where growth is self-limited, the metal's share of the deposit is within 9 at.% of the film's, the precursor doesn't go on depositing with its residues, and no foreign solid is named. One is named only if it's favoured at the end of every dose (in unlimited growth, of the precursor's), among the elements and the incomplete set of compounds, nearly all binary, that were calculated. The face also has to hold over one atom a nm² of each of its foreign elements, even if only in whole ligands, so a solid may be favoured within a window too. Of several, the one that gains most for each of its atoms is named, though another may be more stable. Wherever growth passed those tests as self-limited, up to five cycles were also run with the precursor's dose 100 times as long, and likewise with that of any co-reactant with Al or Zn. The precursor's part of a deposit is its metal, and that co-reactant's is all the rest. Unless that part was then under 4.5 atoms a nm², or under 7.5 times the usual growth, whole runs followed with the dose 10 and 100 times as long, and one that swings gives its mean. A rise from one length to the next is steep if each usual dose's length adds over 0.15 atoms a nm², and over a quarter of the usual growth. Growth doesn't count as self-limited where that part passes 45 atoms a nm² (80 for the precursor on a metal, with a co-reactant of Si or B, or with one of Al or Zn where the precursor alone deposits under 0.15) with or after a steep rise, even if it then levels off. Where the hundredfold dose gave under 45, but over 13.5 and over 22.5 times the usual growth, a dose 1,000 times as long was run too, which counts only if its own rise is steep. All those runs start from the clean face, which a longer dose can poison sooner, so a rise can be missed. The amounts are given up to 400 °C, and not for the further runs. All four functionals put every checked deposition from a halide, a carbonyl or RuO4 too far uphill, by about half of its enthalpy's mean size, so a lack of growth, or etching, may be false even where they agree.", "doubt": "The precursor's carbon has no sink in the model's main runs, so any that stays shuts the face, and limits the growth by assumption. A lack of deposition by the precursor alone, or a window's upper end, is therefore no sign that it's stable. In the other limit, if its carbon can also become graphite with no barrier, which may be too easy, the precursor alone first goes on depositing at 250 °C in rev-vdW-DF2. Only bare C atoms and chains become graphite, so any other fragments can jam the face, and delay that by over 100 K. Near or below the simulated amounts of C*, DFT's layers rebuild the face or react, so their saturation is unsure, and a real face may go on reacting.", "rev-vdW-DF2": {"outcomes": {"50 to 175 °C": "no growth of Ir", "200 °C": "no growth of Ir, with solid C favoured", "225 to 275 °C": "no growth of Ir", "300 to 550 °C": "self-limited growth", "575 to 650 °C": "no growth of Ir"}, "°C": [100, 150, 200, 250, 300, 350, 400], "Ir in a cycle": [0, 0, 0.078, 0.096, 0.16, 0.22, 0.26], "Ir from the precursor alone, with no sink for its carbon": [0, 0, 0, 0, 0, 0, 0], "Ir from the precursor alone, if its residues can form solids, and its carbon graphite, with no barrier": [0, 0.019, 0.036, 0.3, 3.0, 23, 130], "C left in broken ligands by its first dose": [10, 10, 8.9, 7.7, 6.7, 6.7, 6.7], "at_275_°C_where_the_cycles_give_no_growth": {"left_on_each_nm2": {"C*": 5.5}, "most_limiting_step": "CH3* + H* → CH4*, in the dose and purge of H2. Its barrier on the bare face is 0.77 eV. Made ten times faster both ways, it raises the growth a few cycles later from 0.13 to 0.34, the most of 31 tried that pile up no residue. Over the last 20 of 200 more cycles the mean growth is 0.34 with that haste, and 0.13 without."}}, "r²SCAN+rVV10": {"outcomes": {"50 to 225 °C": "no growth of Ir", "250 to 650 °C": "self-limited growth"}, "°C": [100, 150, 200, 250, 300, 350, 400], "Ir in a cycle": [0, 0, 0, 0.15, 0.34, 0.35, 0.36], "Ir from the precursor alone, with no sink for its carbon": [0, 0, 0, 0, 0, 0, 0], "Ir from the precursor alone, if its residues can form solids, and its carbon graphite, with no barrier": [0, 0.007, 0.0057, 0.055, 0.98, 8.8, 57], "earlier_cycles_that_did_grow_where_the_last_doesn't,_if_ten_or_more": {"225 °C": 12}, "C left in broken ligands by its first dose": [8.5, 9.4, 9.3, 8.4, 7.3, 6.8, 6.8], "at_225_°C_where_the_cycles_give_no_growth": {"left_on_each_nm2": {"CO*": 9.7, "H*": 4.6, "CHC*": 0.052}, "most_limiting_step": "CO* → CO(g), in the dose and purge of Ir(acac)3. Its barrier on the bare face is 2.48 eV. Made ten times faster both ways, it raises the growth a few cycles later from 0.021 to 0.091, the most of 26 tried that pile up no residue. Over the last 20 of 200 more cycles the mean growth is 0.14 with that haste, and 0.021 without."}}, "optB88-vdW": {"outcomes": {"50 to 75 °C": "no growth of Ir, with solid C favoured", "100 to 225 °C": "no growth of Ir", "250 to 475 °C": "self-limited growth", "500 to 650 °C": "self-limited growth, with solid C favoured"}, "°C": [100, 150, 200, 250, 300, 350, 400], "Ir in a cycle": [0, 0, 0.05, 0.22, 0.33, 0.34, 0.34], "Ir from the precursor alone, with no sink for its carbon": [0, 0, 0, 0, 0, 0, 0], "Ir from the precursor alone, if its residues can form solids, and its carbon graphite, with no barrier": [0, 0, 0.034, 0.55, 8.8, 110, 880], "C left in broken ligands by its first dose": [11, 11, 9.3, 7.7, 7.0, 6.8, 6.7], "at_225_°C_where_the_cycles_give_no_growth": {"left_on_each_nm2": {"C*": 4.3, "CO*": 1.3}, "most_limiting_step": "CH3* + H* → CH4*, in the dose and purge of H2. Its barrier on the bare face is 0.72 eV. Made ten times faster both ways, it raises the growth a few cycles later from 0.14 to 0.29, the most of 27 tried that pile up no residue. Over the last 20 of 200 more cycles the mean growth is 0.28 with that haste, and 0.14 without."}}, "RPBE": {"outcomes": {"50 to 650 °C": "no growth of Ir"}, "°C": [100, 150, 200, 250, 300, 350, 400], "Ir in a cycle": [0, 0, 0, 0, 0, 0, 0], "Ir from the precursor alone, with no sink for its carbon": [0, 0, 0, 0, 0, 0, 0], "Ir from the precursor alone, if its residues can form solids, and its carbon graphite, with no barrier": [0, 0, 0, 0, 0, 0, 0], "C left in broken ligands by its first dose": [0, 0, 0, 0, 0, 0, 0], "at_400_°C_where_the_cycles_give_no_growth": {"left_on_each_nm2": {}}}, "rev-vdW-DF2, if every adsorbate crowds every other": {"50 to 100 °C": "no growth of Ir, with solid C favoured", "125 °C": "no growth of Ir", "150 to 175 °C": "no growth of Ir, with solid C favoured", "200 to 300 °C": "self-limited growth, with solid C favoured", "325 to 475 °C": "self-limited growth", "500 to 650 °C": "no growth of Ir"}}, "one_simulated_cycle": {"about": "Cycle 3 of rev-vdW-DF2's simulation at 350 °C, on each nm². Only the largest amounts are given.", "doses": [{"dose": "Ir(acac)3", "gases_given_off_less_taken_up": {"H2(g)": 2.1, "CO(g)": 0.88, "H2O(g)": 0.24, "Ir(acac)3(g)": -0.22, "CO2(g)": 0.1}, "left_after_its_purge": {"C*": 6.7}}, {"dose": "H2", "gases_given_off_less_taken_up": {"H2(g)": -4.7, "CH4(g)": 2.3}, "left_after_its_purge": {"C*": 4.4}}]}, "simulated_window_up_to_400_°C": {"rev-vdW-DF2": "300 to 400 °C", "r²SCAN+rVV10": "250 to 400 °C", "optB88-vdW": "250 to 400 °C", "RPBE": "none", "agreement": "The functionals disagree on whether there is one.", "rev-vdW-DF2, if every adsorbate crowds every other": "325 to 400 °C", "rev-vdW-DF2, if the steps whose tops weren't found have no barrier": "300 to 400 °C", "what the precursor's own deposition leaves of each window if its carbon can also become graphite with no barrier": {"rev-vdW-DF2": "none", "r²SCAN+rVV10": "250 °C", "optB88-vdW": "none"}, "caveat": "Within rev-vdW-DF2's window, a long dose of the precursor by itself favours solid C. It might go on decomposing on that solid, which the model can't show, so a real window may end far lower.", "solids_within_a_cycle": "At 350 °C rev-vdW-DF2 favours solid C after Ir(acac)3, by 0.36 eV an atom. The model keeps such atoms on top, for another dose to remove, so a real film may be less pure, or that solid."}}